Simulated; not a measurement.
{"formula": "Na2GaAlSe4", "space_group": "I-4", "property": "relaxed structure and formation energy", "method": {"name": "r²SCAN+rVV10", "program": "dft"}, "notes": ["A learned potential took the relaxation's first steps, and DFT finished it. No distortion of lower symmetry was looked for, except any that an order of spins or orbitals brings, so the crystal may be unstable against one.", "The hull is built from a list of measured and predicted phases of these elements, in the same method. Most of those were relaxed by a learned potential and then loosely by DFT, which in a few left the potential's cell as it was.", "A label such as Na1 counts that element's sites, in the structure's order.", "Our list of phases has no other structure of this formula, so none was compared.", "The gap in r²SCAN+rVV10 is typically 20 to 30% too narrow, by our tests."], "structure": {"cell": {"a": 6.64, "c": 9.307}, "sites": [["Na", "2a", 0, 0, 0], ["Na", "2c", 0, 0.5, 0.25], ["Ga", "2b", 0, 0, 0.5], ["Al", "2d", 0, 0.5, 0.75], ["Se", "8g", 0.1917, 0.2498, 0.6274]], "relaxed_in": "r²SCAN+rVV10", "before_relaxation": {"source": "a calculated one from the Open Quantum Materials Database", "space_group": "I-4", "cell": {"a": 6.61, "c": 9.967}, "sites": [["Na", "2a", 0, 0, 0], ["Na", "2c", 0, 0.5, 0.25], ["Ga", "2b", 0, 0, 0.5], ["Al", "2d", 0, 0.5, 0.75], ["Se", "8g", 0.1913, 0.2509, 0.6272]]}}, "values": {"formation_energy_eV_per_atom": -1.102, "energy_above_hull_meV_per_atom": 6, "cohesive_energy_eV_per_atom": 3.58, "band_gap_eV": 2.81, "gap_is_direct": true, "least_direct_gap_eV": 2.81, "density_g_per_cm3": 3.71, "volume_Å3_per_atom": 25.65, "magnetic_order": "none", "dimensions_of_bonding": 3, "is_polar": false, "nearest_neighbours_Å": {"Al–Se": 2.38, "Ga–Se": 2.4, "Na–Se": 2.87}, "neighbours": {"Na1": "4 Se at 2.89 Å [NaSe₄, with angles of 100 and 132°]", "Na2": "4 Se at 2.87 Å [NaSe₄, with angles of 99 and 133°]", "Ga": "4 Se at 2.40 Å [GaSe₄ tetrahedron, angles 104 to 121°]", "Al": "4 Se at 2.38 Å [AlSe₄ tetrahedron, angles 103 to 123°]", "Se": "1 Al at 2.38 Å, 1 Ga at 2.40 Å (Al–Se–Ga 116°) and 2 Na at 2.87 and 2.89 Å"}, "lowest_mixture_of_other_formulas": [{"formula": "NaAlSe2", "space_group": "C2/c", "share_of_atoms": 0.5, "formation_energy_eV_per_atom": -1.211, "structure_is_from": "the Materials Project"}, {"formula": "NaGaSe2", "space_group": "Cc", "share_of_atoms": 0.5, "formation_energy_eV_per_atom": -1.006, "structure_is_by_analogy": true}], "energy_above_that_mixture_meV_per_atom": 6}, "notes_on_the_results": {"notes": ["Through its 4 Se, each Na shares corners with 4 Na (Na–Se–Na 89°), 4 Ga and 4 Al. Through its 4 Se, Ga shares corners with 8 Na and 4 Al. Through its 4 Se, Al shares corners with 8 Na and 4 Ga.", "The formation energy is relative to bcc Na, α-Ga, fcc Al and trigonal Se.", "The relaxed crystal is itself among the listed phases, one from Alexandria.", "No moments survive from a start with parallel spins.", "The band gap is direct, at Γ."], "on_the_method": {"known_error": "On compounds with a large volume per atom in our tests, it missed measured formation enthalpies by 0.06 eV per atom and volumes by 1.7% on average. Its competing phases and elements may have used any of our builds. Put on one zero, their energies agreed within 0.13 meV per atom in nine of ten, but about one magnetic run in fifty ended in another state."}}, "run_times": {"relaxation_and_ground_state": ["The learned potential PET-MAD, first guess at the structure, which DFT may not use (8 atoms): 12 s on 4 vCPUs (AMD EPYC).", "r²SCAN+rVV10 single point, 2 runs (8 atoms): 12 s (192 k-points) and 14 s (4×4×4 k-mesh, spin-polarised) on 4 vCPUs (Intel Xeon).", "r²SCAN+rVV10 relaxation (8 atoms, 4×4×4 k-mesh, 6 steps): 16 s on 4 vCPUs (Intel Xeon).", "r²SCAN+rVV10 single point with band energies, 2 runs (8 atoms, 4×4×4 k-mesh): 8 s (bands at 3 k-points) and 18 s (bands at 75 k-points) on 4 vCPUs (Intel Xeon).", "Together these used 5.3 vCPU-minutes."]}}